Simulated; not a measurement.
{"formula": "NbO2", "space_group": "I4_1/a", "property": "relaxed structure and ground state", "method": {"name": "vdW-DF-cx", "program": "VASP 6.6.1", "in_general": "The crystal is relaxed with density functional theory in VASP, a plane-wave PAW code, using vdW-DF-cx, a nonlocal van der Waals functional, with spin. DFT starts from a learned potential's guess (PET-MAD or PET-OMat) where that lies near the starting structure, and from the starting structure too where the guess goes far. A few collinear magnetic orders are tried wherever a moment survives, and the relaxation keeps the starting symmetry unless such an order lowers it. All this is at 0 K, for perfectly ordered crystals, without zero-point energy, spin–orbit coupling or a Hubbard U. VASP gives the energies, forces and stresses, and our own optimiser moves the atoms and the cell, with the stress corrected for the finite cutoff."}, "structure": {"origin_choice": 2, "cell": {"a": 13.665, "c": 6.005}, "sites": [["Nb", "16f", 0.113, 0.1231, 0.474], ["Nb", "16f", 0.1249, 0.3832, 0.2214], ["O", "16f", 0.0131, 0.3733, -0.0158], ["O", "16f", 0.0276, 0.3765, 0.5063], ["O", "16f", 0.1248, 0.0237, 0.7484], ["O", "16f", 0.1256, 0.0125, 0.2563]], "relaxed_in": "vdW-DF-cx", "starting_structure": "a measured one from the Crystallography Open Database", "before_relaxation": {"space_group": "I4_1/a", "origin_choice": 2, "cell": {"a": 13.7, "c": 5.987}, "sites": [["Nb", "16f", 0.118, 0.125, 0.483], ["Nb", "16f", 0.125, 0.383, 0.234], ["O", "16f", 0.014, 0.37, 0.001], ["O", "16f", 0.029, 0.375, 0.501], ["O", "16f", 0.124, 0.03, 0.743], ["O", "16f", 0.132, 0.016, 0.253]]}}, "values": {"volume_Å3_per_atom": 11.68, "density_g_per_cm3": 5.92, "formation_energy_eV_per_atom": -2.652, "band_gap_eV": 0.43, "least_direct_gap_eV": 0.56, "magnetic_order": "none"}, "measured": ["Measured at an unlisted temperature: a = 13.700 Å and c = 5.987 Å (Arkiv foer Kemi 19, 435, 1962; COD 1538349). The relaxed volume is 0.2% smaller. In the measured cell, the relaxed fractional coordinates put every atom within 0.12 Å of its measured place."], "notes_on_the_results": {"notes": ["Relaxed NbO₂: space group I4_1/a, 48 atoms in the primitive cell, 11.68 Å³ per atom, 5.92 g/cm³", "Neighbours: Nb1 has 6 O at 1.93 to 2.14 Å and 1 Nb at 2.69 Å [NbO₆ octahedron, uneven bonds, angles 79 to 100°]. Nb2 has 6 O at 1.93 to 2.18 Å and 1 Nb at 2.69 Å [NbO₆ octahedron, uneven bonds, angles 77 to 97°]. O1 has 3 Nb (1 at 2.00, 1 at 2.02 and 1 at 2.09 Å). O2 has 3 Nb (1 at 1.93, 1 at 2.12 and 1 at 2.17 Å). O3 has 3 Nb (1 at 1.93, 1 at 2.14 and 1 at 2.18 Å). O4 has 3 Nb (1 at 2.01, 1 at 2.05 and 1 at 2.06 Å).", "Formation energy: −2.652 eV per atom, from bcc Nb (space group Im-3m) and O₂ molecules.", "Magnetism: no moments. No lower state came from starting with parallel or opposed spins.", "Band gap (vdW-DF-cx): 0.43 eV, indirect, from a point near k = (0, 0, 0.5) to Γ. The least direct gap is 0.56 eV, at a point near k = (0, 0, 0.22). Here k is in the reciprocal axes of the conventional cell."]}, "run_times": {"this_calculation": ["The learned potential PET-MAD, first guess at the structure, which DFT may not use (48 atoms): 16 s on 4 vCPUs (Intel Xeon).", "VASP, vdW-DF-cx single point, 5 runs (48 atoms): from 3.9 min (24 k-points, light settings) to 12 min (96 k-points) on 32 vCPUs, summing to 38 min.", "The learned potential PET-OMat, finite-difference Hessian to precondition DFT's relaxation (48 atoms): 12 s on 4 vCPUs (Intel Xeon).", "VASP, vdW-DF-cx relaxation (48 atoms, 24 k-points, 5 steps): 25 min on 32 vCPUs (Intel Xeon).", "VASP, vdW-DF-cx single point with band energies (48 atoms, 45 k-points, bands at 58 k-points): 31 min on 32 vCPUs (AMD EPYC).", "Together these used 50 vCPU-hours."]}}